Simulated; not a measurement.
{"formula": "Zr3NbCu2", "space_group": "P4/mmm", "property": "relaxed structure and formation energy", "method": {"name": "r²SCAN", "program": "dft", "known_error": "On alloys and other crystals with few anions or none in our tests, it missed measured formation enthalpies by 0.05 eV per atom and volumes by 1.5% on average. Its competing phases and elements may have used any of our builds. Put on one zero, their energies agreed within 0.13 meV per atom in nine of ten, but about one magnetic run in fifty ended in another state."}, "notes": ["A learned potential took the relaxation's first steps, and DFT finished it. No distortion of lower symmetry was looked for, except any that an order of spins or orbitals brings, so the crystal may be unstable against one.", "The hull is built from a list of measured and predicted phases of these elements, in the same method. Most of those were relaxed by a learned potential and then loosely by DFT, which in a few left the potential's cell as it was.", "In our tests the cohesive energies of 22 transition metals missed by 0.4 eV per atom on average, and a compound carries its elements' errors in proportion.", "The states at the Fermi level are averaged over about 0.1 eV.", "A label such as Zr1 counts that element's sites, in the structure's order.", "The formation energy is relative to ω-Zr (lower in r²SCAN than its usual form), bcc Nb and fcc Cu.", "Our list of phases has no other structure of this formula, so none was compared.", "r²SCAN can give a metal moments that are too large, or that the real one lacks, and can choose the wrong order."], "caution": "Some of these results are doubtful; see the notes after them.", "values": {"formation_energy_eV_per_atom": -0.03, "energy_above_hull_meV_per_atom": 88, "cohesive_energy_eV_per_atom": 5.25, "band_gap_eV": 0.0, "states_at_fermi_level_per_eV_per_atom": 1.0, "unenhanced_sommerfeld_coefficient_mJ_per_K2_per_mol_of_atoms": 2.35, "density_g_per_cm3": 7.42, "volume_Å3_per_atom": 18.4, "magnetic_order": "antiferromagnetic", "kind_of_order_is_decided_in_this_method": false, "net_moment_μB_per_formula_unit": 0.0, "dimensions_of_bonding": 3, "is_polar": false, "nearest_neighbours_Å": {"Zr–Cu": 2.83, "Zr–Nb": 2.94}, "neighbours": {"Zr1": "8 Cu at 2.88 Å and 6 Zr at 3.29 Å", "Zr2": "4 Cu at 2.83 Å, 4 Nb at 2.94 Å and 6 Zr (5 at 3.29 and 1 at 3.60 Å)", "Nb": "8 Zr at 2.94 Å, 4 Nb at 3.29 Å and 2 Cu at 3.40 Å", "Cu": "8 Zr (4 at 2.83 and 4 at 2.88 Å), 5 Cu (4 at 3.29 and 1 at 3.38 Å) and 1 Nb at 3.40 Å"}, "lowest_mixture_of_other_formulas": [{"formula": "Zr2Cu", "space_group": "I4/mmm", "share_of_atoms": 0.615, "formation_energy_eV_per_atom": -0.128, "structure_is_from": "the Materials Project"}, {"formula": "Zr7Cu10", "space_group": "Cmce", "share_of_atoms": 0.218, "formation_energy_eV_per_atom": -0.183, "structure_is_from": "the Materials Project"}, {"formula": "Nb", "share_of_atoms": 0.167}], "energy_above_that_mixture_meV_per_atom": 88}, "structure": {"cell": {"a": 3.294, "c": 10.177}, "sites": [["Zr", "1a", 0, 0, 0], ["Zr", "2g", 0, 0, 0.3234], ["Nb", "1d", 0.5, 0.5, 0.5], ["Cu", "2h", 0.5, 0.5, 0.1662]], "relaxed_in": "r²SCAN", "before_relaxation": {"source": "a calculated one from the Alexandria database", "space_group": "P4/mmm", "cell": {"a": 3.294, "c": 10.348}, "sites": [["Zr", "1a", 0, 0, 0], ["Zr", "2g", 0, 0, 0.3244], ["Nb", "1d", 0.5, 0.5, 0.5], ["Cu", "2h", 0.5, 0.5, 0.1651]]}}, "notes_on_the_results": {"notes": ["In a separate calculation of its elastic constants at 0 K, a strain lowered the structure's energy, so it came out mechanically unstable. These values are for it undistorted.", "The magnetic order is undecided, since the lowest states are too close to rank with confidence."]}, "run_times": {"relaxation_and_ground_state": ["The learned potential PET-MAD, first guess at the structure, which DFT may not use (6 atoms): 12 s on 4 vCPUs (Intel Xeon).", "r²SCAN single point, 9 runs: from 8 s (6 atoms, 288 k-points, light settings) to 42 s (6 atoms, 968 k-points, spin-polarised) on 4 vCPUs (AMD EPYC), summing to 3.3 min.", "r²SCAN single point, 4 runs (spin-polarised): from 18 s (12 atoms, 484 k-points) to 98 s (24 atoms, 121 k-points, light settings) on 16 vCPUs, summing to 2.8 min.", "r²SCAN relaxation (6 atoms, 384 k-points, spin-polarised, 6 steps): 30 s on 16 vCPUs (Intel Xeon).", "r²SCAN single point, 3 runs (12 atoms, 144 k-points, spin-polarised, light settings): 35 s to 2.0 min each on 4 vCPUs (AMD EPYC), summing to 3.3 min.", "r²SCAN single point with band energies (12 atoms, 484 k-points, bands at 120 k-points, spin-polarised): 22 s on 16 vCPUs (AMD EPYC).", "Together these used 85 vCPU-minutes."]}}